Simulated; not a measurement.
{"material": "amorphous SiO₂/largely crystalline HfO₂ with an oxide layer of 75% Al and 25% Ac", "family": "dipole layers between amorphous silica and largely crystalline hafnia", "design": {"dopant": "Ac", "codopant": "Al", "share": 75}, "added_cations_1e14_per_cm2": {"Ac": 1.81, "Al": 5.44}, "method": "Learned potentials made this structure. NEP89 quenched the two films, and PET-MAD relaxed them, and then, with every mass set to 25 u, melted the middle of the stack at 5000 K, held it at 3200 K for 4.5 ps, cooled it to 1400 K in 9 ps and then to 100 K, and relaxed it. r²SCAN at 500 eV (PAW, Γ point, dipole correction) then relaxed it for up to 12 steps, towards 0.12 eV/Å. Atoms tagged 0 stayed where the potentials put them, and those tagged 2 moved as one body. The undoped stacks' and crystalline oxides' values were calculated beforehand in the DFT code, with the same PAW files. A threshold shift is the vacuum step of a blank, which is the same stack with a layer of HfO₂, less this stack's.", "check_against_measurements": "This method missed its check: for six elements, differences between mean shifts were 0.32 V off, where 0.25 was allowed and predicting no change gives 0.44. That supports a large change's direction, and not its size. The other quantities are unchecked. No measured shift was compared for Ac. Measured with Al alone, in other stacks: +40 mV for each 10¹⁴/cm² (Suarez-Segovia et al., IEEE Electron Device Letters), and +0.12 V for 0.56 nm of its oxide (Zheng et al., IEEE Transactions on Electron Devices, 2022).", "limits": "There is no silicon channel, gate metal or fixed charge, and the layer was put at the interface by hand. The potentials have no explicit long-range electrostatics. PET-MAD's energies favour large dipoles more than r²SCAN's do, so it probably exaggerates differences between layers. The slab's free faces can set its gap. The melt's height is fixed by an assumed volume for each oxide, which the added thickness mostly repeats.", "note": "This is one small glass. Its step scatters from glass to glass by 0.6 to 1.2 V, depending on the layer, so only the mean of many is a prediction. A state's shares are as the DFT code divides it among the atoms, and another division would give other shares.", "zero_of_the_shifts": "The blank only adds HfO₂ to HfO₂, which should shift nothing, yet its vacuum step lies 0.26 ± 0.05 V from that of the stack with no layer, for an unknown cause. So the zero of these shifts is unsure by about that much, and those from the blank were mostly more negative than the measured ones. This layer's mean shift is negative from the blank and positive from the stack with no layer, so the calculation doesn't show which way it moves a threshold.", "threshold_shift_of_all_cells_V": {"mean": -0.082, "standard_error": 0.082, "cells": 128, "mean_from_the_stack_with_no_layer": 0.183}, "r2SCAN": {"vacuum_step_hafnia_less_silica_eV": -1.519, "slab_gap_eV": 4.039, "highest_filled_state_shares": {"Si": 0.04, "O": 0.95, "Hf": 0.0, "Al": 0.0, "Ac": 0.01}, "lowest_empty_state_shares": {"Si": 0.0, "O": 0.5, "Hf": 0.5, "Al": 0.0, "Ac": 0.0}, "threshold_shift_V": -0.087, "largest_force_left_eV_per_angstrom": 0.069, "dopants": {"Ac": {"effective_coordination_number": 3.72, "oxygen_bond_angstrom": 2.389, "share_of_its_oxygens_on_Si": 0.88, "share_of_its_oxygens_on_Hf": 0.12}, "Al": {"effective_coordination_number": 4.23, "oxygen_bond_angstrom": 1.782, "share_of_its_oxygens_on_Si": 0.48, "share_of_its_oxygens_on_Hf": 0.61}}, "Si_O_Si_bridges": 39, "oxygens_on_one_Si": 18, "O_O_bonds": 0}, "structure_from_the_learned_potentials": {"cell_angstrom": [10.5, 10.5, 29.0], "elements": "Si Si O O Si O O Si O Si Si Si O O O O Si Si O O O O Si O O O O O Si O Si O O O O O Si O Si O Si O O O O O O O O O Si O Si Si Si Si O Si O O O O O Si Si O O O O O O Si O Hf O Hf O O O O O O O O O Hf O Hf Hf O O O O O O Hf Hf O Hf Hf O O O O O O Hf Hf O Hf Hf Hf O O Hf O Hf O O Hf O Hf O O Hf Hf O Hf O O O O O O Hf O O O O Hf O Hf O O Al Al O Al Al Ac O O O Al O O Ac O O Al O O O O", "tags": "01100001000110100010110101011010010101101011100000010111000111101101010122212111112121121221121211112112222111212221222222221211222111221122111111111111111111111111", "positions_angstrom": [[4.136, 7.156, 6.389], [7.092, 8.837, 14.557], [7.739, 2.747, 11.277], [8.192, 3.64, 8.707], [0.783, 10.255, 6.041], [3.46, 0.611, 9.073], [5.888, 6.121, 8.607], [4.002, 7.726, 12.027], [10.328, 5.417, 7.986], [1.398, 2.364, 6.534], [1.23, 7.497, 5.96], [6.706, 6.671, 12.458], [9.078, 9.453, 11.394], [1.045, 3.868, 6.11], [2.685, 2.813, 10.084], [9.166, 0.664, 8.906], [3.33, 0.616, 7.465], [4.938, 7.411, 9.004], [5.139, 6.701, 12.599], [4.761, 0.127, 6.926], [6.334, 2.428, 13.591], [9.218, 3.385, 17.179], [5.347, 4.935, 7.585], [3.276, 0.972, 11.835], [4.253, 4.158, 8.494], [6.922, 9.935, 13.393], [7.31, 9.97, 7.142], [1.296, 6.484, 9.921], [8.99, 7.936, 10.969], [4.71, 5.647, 6.27], [8.74, 3.5, 10.221], [0.608, 2.029, 7.915], [0.932, 1.259, 5.405], [1.148, 0.648, 10.175], [3.703, 7.352, 7.948], [3.377, 5.198, 10.73], [5.804, 9.42, 7.21], [5.164, 3.441, 10.989], [10.039, 5.459, 12.185], [8.168, 1.87, 6.76], [0.048, 1.428, 9.296], [9.794, 10.191, 6.637], [8.321, 9.211, 15.52], [6.088, 2.153, 16.431], [2.52, 7.104, 12.217], [0.265, 6.257, 5.516], [1.03, 7.616, 7.589], [5.348, 8.243, 6.142], [2.071, 10.156, 7.059], [5.714, 8.797, 8.714], [7.937, 3.423, 7.134], [10.07, 2.591, 10.319], [8.584, 0.428, 7.384], [2.698, 1.208, 10.384], [3.919, 3.849, 10.056], [2.063, 5.937, 11.21], [6.418, 3.913, 6.957], [10.377, 4.962, 6.423], [2.784, 7.264, 5.532], [4.339, 7.688, 10.451], [9.877, 7.058, 12.044], [9.136, 4.882, 10.959], [7.151, 4.279, 15.345], [0.256, 6.779, 8.754], [6.049, 3.09, 15.111], [7.432, 7.344, 11.203], [2.973, 2.084, 6.836], [9.496, 7.557, 9.452], [0.846, 8.879, 5.19], [1.063, 4.966, 12.046], [8.918, 4.305, 6.179], [9.597, 2.059, 16.247], [3.554, 0.253, 23.746], [10.174, 7.25, 22.283], [6.04, 2.001, 21.983], [6.68, 5.883, 19.503], [6.037, 5.5, 21.99], [7.439, 7.652, 20.111], [4.95, 9.567, 17.765], [1.937, 4.381, 15.86], [3.065, 7.011, 18.072], [7.077, 5.088, 12.78], [0.788, 8.999, 21.99], [8.901, 1.79, 14.846], [0.786, 5.501, 21.996], [4.616, 7.732, 16.636], [4.776, 0.053, 20.21], [2.261, 2.002, 23.375], [5.808, 8.929, 19.429], [8.802, 3.75, 23.751], [8.763, 2.006, 21.787], [6.495, 4.547, 17.854], [1.38, 2.006, 18.88], [3.516, 2.008, 21.791], [7.598, 9.603, 18.515], [10.173, 3.751, 22.28], [1.438, 8.082, 17.362], [9.65, 5.097, 13.739], [10.447, 5.457, 19.456], [2.74, 0.877, 19.863], [6.038, 9.0, 21.987], [2.286, 9.894, 18.609], [9.923, 3.634, 20.147], [3.514, 8.999, 21.794], [3.552, 3.75, 23.749], [8.76, 5.5, 21.794], [2.26, 5.499, 23.379], [2.248, 2.593, 17.154], [5.982, 7.117, 18.019], [9.077, 8.822, 19.725], [2.259, 8.999, 23.378], [9.167, 1.961, 19.382], [8.802, 0.253, 23.741], [8.801, 7.25, 23.753], [7.509, 8.999, 23.375], [10.356, 7.318, 20.167], [10.177, 0.251, 22.274], [6.361, 3.749, 23.801], [3.511, 5.5, 21.793], [7.51, 2.002, 23.371], [3.551, 7.25, 23.748], [4.926, 0.251, 22.276], [6.363, 0.252, 23.801], [1.111, 3.749, 23.807], [3.546, 5.509, 19.381], [7.508, 5.499, 23.378], [4.519, 3.561, 14.912], [0.355, 5.664, 15.695], [1.114, 0.252, 23.801], [1.111, 7.253, 23.81], [6.36, 7.251, 23.803], [9.191, 0.931, 17.391], [3.181, 1.144, 16.103], [9.839, 0.202, 20.133], [4.923, 3.75, 22.275], [8.763, 8.997, 21.792], [5.123, 4.211, 19.966], [0.518, 6.129, 17.639], [0.789, 2.002, 21.987], [4.923, 7.248, 22.277], [4.876, 7.105, 20.181], [5.635, 2.81, 18.339], [7.248, 2.145, 19.24], [3.796, 4.15, 17.62], [3.68, 4.738, 15.887], [3.466, 10.363, 17.285], [8.536, 5.552, 18.694], [8.694, 9.759, 17.107], [6.401, 3.501, 12.149], [4.319, 0.493, 13.842], [4.102, 9.078, 12.791], [4.265, 6.257, 15.473], [5.684, 8.775, 15.286], [8.071, 4.749, 17.096], [0.679, 2.065, 16.08], [8.822, 5.914, 15.97], [8.677, 0.819, 12.715], [0.976, 7.427, 15.513], [7.406, 7.241, 13.898], [8.029, 5.499, 14.419], [10.043, 8.842, 17.841], [1.826, 4.786, 19.591], [2.946, 8.963, 16.276], [3.862, 1.644, 18.438]]}, "structure_after_r2SCAN": {"cell_angstrom": [10.5, 10.5, 29.0], "elements": "Si Si O O Si O O Si O Si Si Si O O O O Si Si O O O O Si O O O O O Si O Si O O O O O Si O Si O Si O O O O O O O O O Si O Si Si Si Si O Si O O O O O Si Si O O O O O O Si O Hf O Hf O O O O O O O O O Hf O Hf Hf O O O O O O Hf Hf O Hf Hf O O O O O O Hf Hf O Hf Hf Hf O O Hf O Hf O O Hf O Hf O O Hf Hf O Hf O O O O O O Hf O O O O Hf O Hf O O Al Al O Al Al Ac O O O Al O O Ac O O Al O O O O", "tags": "01100001000110100010110101011010010101101011100000010111000111101101010122212111112121121221121211112112222111212221222222221211222111221122111111111111111111111111", "positions_angstrom": [[4.136, 7.156, 6.389], [7.016, 8.675, 14.504], [7.724, 2.681, 11.217], [8.192, 3.64, 8.707], [0.783, 10.255, 6.041], [3.46, 0.611, 9.073], [5.888, 6.121, 8.607], [3.956, 7.659, 12.012], [10.328, 5.417, 7.986], [1.398, 2.364, 6.534], [1.23, 7.497, 5.96], [6.653, 6.557, 12.396], [8.996, 9.383, 11.324], [1.045, 3.868, 6.11], [2.629, 2.786, 10.042], [9.166, 0.664, 8.906], [3.33, 0.616, 7.465], [4.938, 7.411, 9.004], [5.094, 6.626, 12.567], [4.761, 0.127, 6.926], [6.285, 2.298, 13.49], [9.091, 3.168, 17.168], [5.347, 4.935, 7.585], [3.2, 0.956, 11.827], [4.253, 4.158, 8.494], [6.833, 9.79, 13.373], [7.31, 9.97, 7.142], [1.292, 6.445, 9.912], [8.937, 7.861, 10.938], [4.71, 5.647, 6.27], [8.738, 3.458, 10.208], [0.608, 2.029, 7.915], [0.932, 1.259, 5.405], [1.126, 0.594, 10.142], [3.703, 7.352, 7.948], [3.357, 5.127, 10.757], [5.804, 9.42, 7.21], [5.139, 3.338, 10.904], [9.993, 5.411, 12.154], [8.168, 1.87, 6.76], [0.048, 1.416, 9.29], [9.794, 10.191, 6.637], [8.253, 9.014, 15.465], [5.971, 1.931, 16.305], [2.479, 7.034, 12.206], [0.265, 6.257, 5.516], [1.03, 7.616, 7.589], [5.348, 8.243, 6.142], [2.071, 10.156, 7.059], [5.714, 8.797, 8.714], [7.937, 3.423, 7.134], [10.092, 2.59, 10.308], [8.584, 0.428, 7.384], [2.658, 1.183, 10.368], [3.88, 3.8, 10.03], [2.032, 5.869, 11.202], [6.418, 3.913, 6.957], [10.377, 4.962, 6.423], [2.784, 7.264, 5.532], [4.31, 7.652, 10.438], [9.835, 7.007, 12.027], [9.093, 4.853, 10.929], [7.011, 4.131, 15.285], [0.256, 6.779, 8.754], [5.965, 2.91, 15.012], [7.391, 7.229, 11.147], [2.973, 2.084, 6.836], [9.473, 7.516, 9.428], [0.846, 8.879, 5.19], [1.015, 4.907, 12.03], [8.918, 4.305, 6.179], [9.441, 1.845, 16.231], [3.375, -0.11, 23.667], [9.995, 6.888, 22.203], [5.861, 1.639, 21.903], [6.507, 5.573, 19.42], [5.859, 5.138, 21.91], [7.264, 7.331, 20.041], [4.794, 9.286, 17.699], [1.789, 4.108, 15.767], [2.92, 6.718, 17.984], [6.994, 4.967, 12.718], [0.61, 8.636, 21.911], [8.711, 1.694, 14.84], [0.608, 5.139, 21.916], [4.479, 7.474, 16.518], [4.602, -0.291, 20.138], [2.082, 1.639, 23.295], [5.643, 8.603, 19.34], [8.624, 3.387, 23.672], [8.585, 1.644, 21.708], [6.368, 4.246, 17.793], [1.207, 1.702, 18.83], [3.338, 1.645, 21.711], [7.454, 9.287, 18.446], [9.995, 3.388, 22.2], [1.312, 7.815, 17.296], [9.548, 4.981, 13.673], [10.284, 5.126, 19.346], [2.578, 0.593, 19.797], [5.86, 8.637, 21.908], [2.134, 9.61, 18.532], [9.75, 3.312, 20.078], [3.336, 8.636, 21.714], [3.373, 3.388, 23.67], [8.582, 5.137, 21.715], [2.081, 5.137, 23.3], [2.088, 2.346, 17.116], [5.806, 6.814, 17.934], [8.917, 8.466, 19.644], [2.081, 8.637, 23.298], [9.02, 1.624, 19.34], [8.624, -0.109, 23.662], [8.622, 6.888, 23.673], [7.33, 8.636, 23.296], [10.2, 6.963, 20.098], [9.998, -0.112, 22.195], [6.183, 3.387, 23.721], [3.332, 5.137, 21.713], [7.332, 1.639, 23.292], [3.372, 6.887, 23.668], [4.748, -0.111, 22.197], [6.185, -0.11, 23.721], [0.932, 3.386, 23.727], [3.396, 5.185, 19.245], [7.33, 5.137, 23.298], [4.412, 3.315, 14.794], [0.227, 5.424, 15.609], [0.935, -0.111, 23.721], [0.932, 6.89, 23.731], [6.182, 6.889, 23.724], [9.04, 0.686, 17.351], [3.026, 0.906, 16.088], [9.673, -0.152, 20.071], [4.744, 3.388, 22.196], [8.584, 8.634, 21.713], [4.955, 3.865, 19.868], [0.378, 5.854, 17.561], [0.61, 1.64, 21.908], [4.745, 6.886, 22.197], [4.714, 6.758, 20.099], [5.508, 2.503, 18.239], [7.102, 1.822, 19.144], [3.67, 3.878, 17.494], [3.527, 4.464, 15.759], [3.315, 10.088, 17.22], [8.378, 5.315, 18.619], [8.578, 9.506, 17.066], [6.358, 3.384, 12.072], [4.253, 0.422, 13.838], [4.034, 9.001, 12.781], [4.095, 5.996, 15.372], [5.626, 8.508, 15.255], [7.928, 4.519, 17.019], [0.522, 1.802, 16.057], [8.706, 5.7, 15.929], [8.588, 0.724, 12.668], [0.866, 7.175, 15.442], [7.367, 7.099, 13.833], [7.918, 5.35, 14.366], [9.912, 8.564, 17.789], [1.677, 4.456, 19.444], [2.811, 8.702, 16.202], [3.711, 1.388, 18.413]]}, "run_times": ["melt and quench of 2 cells with the learned potential PET-MAD, 64 runs (164 atoms): 2,962 to 7,570 s each on 4 vCPUs (AMD EPYC).", "r²SCAN relaxation, 128 runs (164 atoms): 256 to 1,338 s each on 16 vCPUs (AMD EPYC, Intel Xeon).", "HSE06 single point, 4 runs (164 atoms): 573 to 1,251 s each on 16 vCPUs (AMD EPYC, Intel Xeon)."]}